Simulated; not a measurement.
{"material": "amorphous SrTiO₃ on GaN", "family": "amorphous insulators on GaN and silicon carbide", "design": {"channel": "GaN", "host": "Ti", "guest": "Sr", "share": 0.5, "nitrogen": 0}, "what": "one periodic stack of amorphous SrTiO₃ and GaN(0001), with two interfaces", "formula": "Ga120Sr22Ti22H18N120O75", "method": "Quenched from the melt with the learned potential PET-MAD, and partly relaxed in r²SCAN with the channel's inner planes held. The barriers use this stack's line-up, HSE06 edges for the channel, and dielectric-dependent PBE0 edges for the vibrating glass. The channel is two mirrored halves, whose backs are capped with hydrogen and face each other across a gap.", "check_against_measurements": {"summary": "Barriers for holes were compared with 18 photoemission values from three groups, mostly of simple oxides on GaN. A change of insulator within one group's values was 0.63 eV off, against 1.03 eV for predicting no change, but among the metal oxides alone it was hardly better than predicting no change. Barriers for electrons failed the same check (1.6 eV off, no better than no change), and oxynitrides, the interface's own dipole and the other properties are unchecked.", "properties": {"barrier for holes": {"bar": "missed, with an error in a change of 0.63 eV, where 0.5 was allowed and predicting no change gives 1.03", "least_change_taken_as_resolved": "0.65 eV"}}, "failed": {"barrier for electrons": "an error in a change of 1.63 eV, against a bar of 0.50 and 1.60 for predicting no change"}}, "known_limit": "Against 12 measured cases on GaN and SiC, ten of this method's conduction edges were within about 0.8 eV, as often high as low. MgO's was about 3 eV too low, and that of an oxide of Al and Ti 1.5 eV too high. So a change in the barrier for electrons between insulators was no better than predicting none.", "caveats": ["By our own rule, a cell is partly crystallised if its cations' strongest Bragg peak is over half a perfect crystal's. Glassy ones have 0.15 to 0.4 of it, and some lie between.", "The hybrid's gaps of these glasses can miss those of real films by about 2 eV either way. Silica's is 9.9 eV against a measured 8.9 (Afanas'ev and Stesmans, 2000), and MgO's barriers on GaN are 2.3 eV for holes and 0.1 for electrons, against a measured 1.2 and 2.8 (Supardan and colleagues, 2019)."], "against_photoemission": "This very pair wasn't compared. In the check's TiO₂ on GaN, the insulator's conduction edge over the channel's valence edge is 0.53 eV above one group's measured value, and the barrier for holes is 0.34 eV above one group's measured value. This design may miss by another amount.", "quench_ps": 13.8, "partly_crystallised": false, "strongest_bragg_peak_of_the_cations": 0.262, "barriers_ev": {"electrons": 1.418, "holes": 1.174}, "r2scan_gap_at_one_k_point_ev": 2.108, "largest_force_left_ev_angstrom": 0.094, "structure_from_learned_potential": {"lattice_angstrom": [[9.567, 5.524, 0.0], [-9.567, 5.524, 0.0], [0.0, 0.0, 48.946]], "sites_fractional": [["Ga", 0.0011, 0.5013, 0.5664], ["Ga", 0.1666, 0.8331, 0.5731], ["Ga", 0.0011, 0.002, 0.5694], ["Ga", 0.1722, 0.3327, 0.5736], ["Ga", 0.3346, 0.6666, 0.5723], ["Ga", 0.3319, 0.1654, 0.5747], ["Ga", 0.5008, 0.5032, 0.5773], ["Ga", 0.6682, 0.8333, 0.5706], ["Ga", 0.5043, 0.0044, 0.5732], ["Ga", 0.6639, 0.3298, 0.5739], ["Ga", 0.8378, 0.675, 0.5761], ["Ga", 0.8356, 0.1673, 0.5717], ["N", 0.1689, 0.6665, 0.559], ["N", 0.3355, 0.9998, 0.5611], ["N", 0.1703, 0.1688, 0.5587], ["N", 0.3353, 0.5008, 0.5606], ["N", 0.4997, 0.8358, 0.5596], ["N", 0.4993, 0.3339, 0.5618], ["N", 0.669, 0.6653, 0.5607], ["N", 0.8325, 0.0018, 0.5585], ["N", 0.6687, 0.1682, 0.5594], ["N", 0.8323, 0.5017, 0.5618], ["N", 0.0012, 0.8338, 0.5594], ["N", 0.0047, 0.3348, 0.5602], ["Ga", 0.1689, 0.6683, 0.5191], ["Ga", 0.3338, 0.0007, 0.5207], ["Ga", 0.1682, 0.1675, 0.5196], ["Ga", 0.3344, 0.4999, 0.5207], ["Ga", 0.4999, 0.8341, 0.5199], ["Ga", 0.499, 0.3337, 0.5214], ["Ga", 0.6665, 0.6651, 0.5209], ["Ga", 0.8329, 1.0, 0.5191], ["Ga", 0.6663, 0.1667, 0.5199], ["Ga", 0.8309, 0.5005, 0.5202], ["Ga", 0.9996, 0.8324, 0.52], ["Ga", 0.0013, 0.332, 0.5194], ["N", 0.0, 0.5, 0.5071], ["N", 0.1667, 0.8333, 0.5071], ["N", 0.0, 0.0, 0.5071], ["N", 0.1667, 0.3333, 0.5071], ["N", 0.3333, 0.6667, 0.5071], ["N", 0.3333, 0.1667, 0.5071], ["N", 0.5, 0.5, 0.5071], ["N", 0.6667, 0.8333, 0.5071], ["N", 0.5, 0.0, 0.5071], ["N", 0.6667, 0.3333, 0.5071], ["N", 0.8333, 0.6667, 0.5071], ["N", 0.8333, 0.1667, 0.5071], ["Ga", 0.0, 0.5, 0.4671], ["Ga", 0.1667, 0.8333, 0.4671], ["Ga", 0.0, 0.0, 0.4671], ["Ga", 0.1667, 0.3333, 0.4671], ["Ga", 0.3333, 0.6667, 0.4671], ["Ga", 0.3333, 0.1667, 0.4671], ["Ga", 0.5, 0.5, 0.4671], ["Ga", 0.6667, 0.8333, 0.4671], ["Ga", 0.5, 0.0, 0.4671], ["Ga", 0.6667, 0.3333, 0.4671], ["Ga", 0.8333, 0.6667, 0.4671], ["Ga", 0.8333, 0.1667, 0.4671], ["N", 0.1667, 0.6667, 0.454], ["N", 0.3333, 1.0, 0.454], ["N", 0.1667, 0.1667, 0.454], ["N", 0.3333, 0.5, 0.454], ["N", 0.5, 0.8333, 0.454], ["N", 0.5, 0.3333, 0.454], ["N", 0.6667, 0.6667, 0.454], ["N", 0.8333, 1.0, 0.454], ["N", 0.6667, 0.1667, 0.454], ["N", 0.8333, 0.5, 0.454], ["N", 0.0, 0.8333, 0.454], ["N", 1.0, 0.3333, 0.454], ["Ga", 0.1667, 0.6667, 0.414], ["Ga", 0.3333, 1.0, 0.414], ["Ga", 0.1667, 0.1667, 0.414], ["Ga", 0.3333, 0.5, 0.414], ["Ga", 0.5, 0.8333, 0.414], ["Ga", 0.5, 0.3333, 0.414], ["Ga", 0.6667, 0.6667, 0.414], ["Ga", 0.8333, 1.0, 0.414], ["Ga", 0.6667, 0.1667, 0.414], ["Ga", 0.8333, 0.5, 0.414], ["Ga", 0.0, 0.8333, 0.414], ["Ga", 1.0, 0.3333, 0.414], ["N", 0.0, 0.5, 0.401], ["N", 0.1667, 0.8333, 0.401], ["N", 0.0, 0.0, 0.401], ["N", 0.1667, 0.3333, 0.401], ["N", 0.3333, 0.6667, 0.401], ["N", 0.3333, 0.1667, 0.401], ["N", 0.5, 0.5, 0.401], ["N", 0.6667, 0.8333, 0.401], ["N", 0.5, 0.0, 0.401], ["N", 0.6667, 0.3333, 0.401], ["N", 0.8333, 0.6667, 0.401], ["N", 0.8333, 0.1667, 0.401], ["Ga", 0.0, 0.5, 0.361], ["Ga", 0.1667, 0.8333, 0.361], ["Ga", 0.0, 0.0, 0.361], ["Ga", 0.1667, 0.3333, 0.361], ["Ga", 0.3333, 0.6667, 0.361], ["Ga", 0.3333, 0.1667, 0.361], ["Ga", 0.5, 0.5, 0.361], ["Ga", 0.6667, 0.8333, 0.361], ["Ga", 0.5, 0.0, 0.361], ["Ga", 0.6667, 0.3333, 0.361], ["Ga", 0.8333, 0.6667, 0.361], ["Ga", 0.8333, 0.1667, 0.361], ["N", 0.1667, 0.6667, 0.3479], ["N", 0.3333, 1.0, 0.3479], ["N", 0.1667, 0.1667, 0.3479], ["N", 0.3333, 0.5, 0.3479], ["N", 0.5, 0.8333, 0.3479], ["N", 0.5, 0.3333, 0.3479], ["N", 0.6667, 0.6667, 0.3479], ["N", 0.8333, 1.0, 0.3479], ["N", 0.6667, 0.1667, 0.3479], ["N", 0.8333, 0.5, 0.3479], ["N", 0.0, 0.8333, 0.3479], ["N", 1.0, 0.3333, 0.3479], ["H", 0.3333, 1.0, 0.3271], ["H", 0.1667, 0.1667, 0.3271], ["H", 0.3333, 0.5, 0.3271], ["H", 0.5, 0.8333, 0.3271], ["H", 0.6667, 0.6667, 0.3271], ["H", 0.6667, 0.1667, 0.3271], ["H", 0.8333, 0.5, 0.3271], ["H", 0.0, 0.8333, 0.3271], ["H", 1.0, 0.3333, 0.3271], ["Ga", 0.999, 0.501, 0.9992], ["Ga", 0.1686, 0.8337, 0.9968], ["Ga", 0.9949, 0.99, 0.997], ["Ga", 0.1616, 0.336, 0.9977], ["Ga", 0.3347, 0.6728, 0.001], ["Ga", 0.3296, 0.1647, 0.9999], ["Ga", 0.4962, 0.5002, 0.9996], ["Ga", 0.6667, 0.8344, 0.0071], ["Ga", 0.5018, 0.0039, 0.0012], ["Ga", 0.6657, 0.3326, 0.9999], ["Ga", 0.8307, 0.6609, 0.0007], ["Ga", 0.8356, 0.1711, 0.9969], ["N", 0.1652, 0.6681, 0.0126], ["N", 0.3305, 0.9985, 0.0132], ["N", 0.1606, 0.1652, 0.0111], ["N", 0.3308, 0.5015, 0.0123], ["N", 0.5023, 0.8377, 0.0148], ["N", 0.4971, 0.3338, 0.013], ["N", 0.6647, 0.666, 0.0137], ["N", 0.8347, 0.0029, 0.0119], ["N", 0.6706, 0.1687, 0.0128], ["N", 0.8318, 0.496, 0.0137], ["N", 0.0002, 0.8282, 0.0122], ["N", 0.9983, 0.3342, 0.0129], ["Ga", 0.1655, 0.6671, 0.0525], ["Ga", 0.3319, 0.9992, 0.0528], ["Ga", 0.1658, 0.1669, 0.0517], ["Ga", 0.3324, 0.4994, 0.0525], ["Ga", 0.499, 0.8339, 0.0544], ["Ga", 0.4996, 0.333, 0.0528], ["Ga", 0.6664, 0.6648, 0.0539], ["Ga", 0.8363, 0.0033, 0.0529], ["Ga", 0.6683, 0.1675, 0.0526], ["Ga", 0.8335, 0.4988, 0.0531], ["Ga", 0.0011, 0.8331, 0.0522], ["Ga", 0.0, 0.3337, 0.0523], ["N", 0.0, 0.5, 0.0661], ["N", 0.1667, 0.8333, 0.0661], ["N", 0.0, 0.0, 0.0661], ["N", 0.1667, 0.3333, 0.0661], ["N", 0.3333, 0.6667, 0.0661], ["N", 0.3333, 0.1667, 0.0661], ["N", 0.5, 0.5, 0.0661], ["N", 0.6667, 0.8333, 0.0661], ["N", 0.5, 0.0, 0.0661], ["N", 0.6667, 0.3333, 0.0661], ["N", 0.8333, 0.6667, 0.0661], ["N", 0.8333, 0.1667, 0.0661], ["Ga", 0.0, 0.5, 0.1061], ["Ga", 0.1667, 0.8333, 0.1061], ["Ga", 0.0, 0.0, 0.1061], ["Ga", 0.1667, 0.3333, 0.1061], ["Ga", 0.3333, 0.6667, 0.1061], ["Ga", 0.3333, 0.1667, 0.1061], ["Ga", 0.5, 0.5, 0.1061], ["Ga", 0.6667, 0.8333, 0.1061], ["Ga", 0.5, 0.0, 0.1061], ["Ga", 0.6667, 0.3333, 0.1061], ["Ga", 0.8333, 0.6667, 0.1061], ["Ga", 0.8333, 0.1667, 0.1061], ["N", 0.1667, 0.6667, 0.1192], ["N", 0.3333, 1.0, 0.1192], ["N", 0.1667, 0.1667, 0.1192], ["N", 0.3333, 0.5, 0.1192], ["N", 0.5, 0.8333, 0.1192], ["N", 0.5, 0.3333, 0.1192], ["N", 0.6667, 0.6667, 0.1192], ["N", 0.8333, 1.0, 0.1192], ["N", 0.6667, 0.1667, 0.1192], ["N", 0.8333, 0.5, 0.1192], ["N", 0.0, 0.8333, 0.1192], ["N", 1.0, 0.3333, 0.1192], ["Ga", 0.1667, 0.6667, 0.1592], ["Ga", 0.3333, 1.0, 0.1592], ["Ga", 0.1667, 0.1667, 0.1592], ["Ga", 0.3333, 0.5, 0.1592], ["Ga", 0.5, 0.8333, 0.1592], ["Ga", 0.5, 0.3333, 0.1592], ["Ga", 0.6667, 0.6667, 0.1592], ["Ga", 0.8333, 1.0, 0.1592], ["Ga", 0.6667, 0.1667, 0.1592], ["Ga", 0.8333, 0.5, 0.1592], ["Ga", 0.0, 0.8333, 0.1592], ["Ga", 1.0, 0.3333, 0.1592], ["N", 0.0, 0.5, 0.1723], ["N", 0.1667, 0.8333, 0.1723], ["N", 0.0, 0.0, 0.1723], ["N", 0.1667, 0.3333, 0.1723], ["N", 0.3333, 0.6667, 0.1723], ["N", 0.3333, 0.1667, 0.1723], ["N", 0.5, 0.5, 0.1723], ["N", 0.6667, 0.8333, 0.1723], ["N", 0.5, 0.0, 0.1723], ["N", 0.6667, 0.3333, 0.1723], ["N", 0.8333, 0.6667, 0.1723], ["N", 0.8333, 0.1667, 0.1723], ["Ga", 0.0, 0.5, 0.2122], ["Ga", 0.1667, 0.8333, 0.2122], ["Ga", 0.0, 0.0, 0.2122], ["Ga", 0.1667, 0.3333, 0.2122], ["Ga", 0.3333, 0.6667, 0.2122], ["Ga", 0.3333, 0.1667, 0.2122], ["Ga", 0.5, 0.5, 0.2122], ["Ga", 0.6667, 0.8333, 0.2122], ["Ga", 0.5, 0.0, 0.2122], ["Ga", 0.6667, 0.3333, 0.2122], ["Ga", 0.8333, 0.6667, 0.2122], ["Ga", 0.8333, 0.1667, 0.2122], ["N", 0.1667, 0.6667, 0.2253], ["N", 0.3333, 1.0, 0.2253], ["N", 0.1667, 0.1667, 0.2253], ["N", 0.3333, 0.5, 0.2253], ["N", 0.5, 0.8333, 0.2253], ["N", 0.5, 0.3333, 0.2253], ["N", 0.6667, 0.6667, 0.2253], ["N", 0.8333, 1.0, 0.2253], ["N", 0.6667, 0.1667, 0.2253], ["N", 0.8333, 0.5, 0.2253], ["N", 0.0, 0.8333, 0.2253], ["N", 1.0, 0.3333, 0.2253], ["H", 0.3333, 1.0, 0.2462], ["H", 0.1667, 0.1667, 0.2462], ["H", 0.3333, 0.5, 0.2462], ["H", 0.5, 0.8333, 0.2462], ["H", 0.6667, 0.6667, 0.2462], ["H", 0.6667, 0.1667, 0.2462], ["H", 0.8333, 0.5, 0.2462], ["H", 0.0, 0.8333, 0.2462], ["H", 1.0, 0.3333, 0.2462], ["O", 0.6557, 0.2979, 0.6113], ["O", 0.0332, 0.1493, 0.6561], ["O", 0.9761, 0.8376, 0.8808], ["O", 0.5253, 0.8013, 0.6587], ["O", 0.6084, 0.4494, 0.6928], ["O", 0.0374, 0.485, 0.7611], ["O", 0.6236, 0.6846, 0.7411], ["O", 0.0923, 0.4158, 0.9081], ["O", 0.2727, 0.8776, 0.8299], ["Ti", 0.9393, 0.9726, 0.8707], ["Sr", 0.3274, 0.5452, 0.9349], ["O", 0.7741, 0.8958, 0.6949], ["Ti", 0.8749, 0.4827, 0.7671], ["O", 0.52, 0.9271, 0.857], ["O", 0.3694, 0.7257, 0.9653], ["Sr", 0.9523, 0.7626, 0.9313], ["O", 0.9631, 0.5119, 0.7066], ["Sr", 0.6796, 0.091, 0.8938], ["Ti", 0.5077, 0.8351, 0.6236], ["O", 0.8737, 0.6157, 0.6621], ["O", 0.6582, 0.8419, 0.6081], ["O", 0.5614, 0.4878, 0.8088], ["Sr", 0.0055, 0.0633, 0.7978], ["Ti", 0.4172, 0.3457, 0.7001], ["Sr", 0.1459, 0.727, 0.7313], ["O", 0.5013, 0.5138, 0.9617], ["O", 0.1457, 0.9391, 0.7154], ["O", 0.6241, 0.0449, 0.8132], ["O", 0.4391, 0.2187, 0.7221], ["Ti", 0.9424, 0.4201, 0.8802], ["O", 0.0552, 0.0832, 0.844], ["Sr", 0.543, 0.0185, 0.7669], ["O", 0.2621, 0.415, 0.8116], ["Ti", 0.0241, 0.7571, 0.6365], ["Ti", 0.8377, 0.0295, 0.7197], ["O", 0.0796, 0.4183, 0.6668], ["O", 0.2217, 0.2483, 0.7219], ["O", 0.101, 0.5438, 0.857], ["Sr", 0.3204, 0.4959, 0.646], ["O", 0.3239, 0.1482, 0.9621], ["O", 0.4494, 0.8069, 0.7111], ["O", 0.8553, 0.6932, 0.6134], ["Sr", 0.8287, 0.902, 0.6439], ["O", 0.441, 0.0388, 0.9178], ["O", 0.976, 0.9507, 0.9609], ["Ti", 0.6414, 0.8903, 0.8286], ["O", 0.3495, 0.7588, 0.9139], ["O", 0.833, 0.3365, 0.9132], ["O", 0.4764, 0.7085, 0.8219], ["Sr", 0.1238, 0.1483, 0.9373], ["O", 0.9287, 0.2044, 0.7037], ["Sr", 0.7654, 0.696, 0.7849], ["O", 0.8171, 0.3307, 0.6575], ["O", 0.9635, 0.0272, 0.7445], ["Ti", 0.155, 0.0769, 0.7363], ["O", 0.2175, 0.0883, 0.7714], ["Ti", 0.9661, 0.3562, 0.94], ["Ti", 0.7087, 0.1854, 0.6306], ["Sr", 0.7945, 0.6759, 0.7081], ["O", 0.3528, 0.6862, 0.6101], ["O", 0.8318, 0.4827, 0.8649], ["O", 0.4239, 0.0971, 0.8002], ["O", 0.4997, 0.5112, 0.6138], ["Ti", 0.5816, 0.9397, 0.6877], ["O", 0.1504, 0.3512, 0.9603], ["Sr", 0.3387, 0.6995, 0.8683], ["O", 0.4975, 0.3195, 0.9212], ["O", 0.7522, 0.9048, 0.8573], ["O", 0.7036, 0.5865, 0.9144], ["O", 0.042, 0.8601, 0.8012], ["Sr", 0.1351, 0.3115, 0.8631], ["O", 0.5443, 0.1902, 0.8539], ["Sr", 0.2207, 0.6051, 0.7952], ["O", 0.882, 0.5366, 0.8019], ["Ti", 0.9385, 0.2325, 0.6666], ["O", 0.8827, 0.6299, 0.7487], ["O", 0.0708, 0.9282, 0.6482], ["O", 0.7069, 0.3114, 0.7624], ["Ti", 0.1422, 0.1422, 0.6258], ["O", 0.8398, 0.1965, 0.6091], ["Sr", 0.4596, 0.2978, 0.7736], ["O", 0.1389, 0.782, 0.6084], ["Sr", 0.0098, 0.7074, 0.8439], ["O", 0.1883, 0.8319, 0.9581], ["Sr", 0.7578, 0.3143, 0.8258], ["O", 0.8609, 0.1919, 0.9593], ["O", 0.5353, 0.0109, 0.6126], ["Sr", 0.134, 0.4093, 0.7225], ["O", 0.7512, 0.899, 0.8003], ["Ti", 0.4615, 0.6567, 0.7271], ["O", 0.2892, 0.1318, 0.6114], ["O", 0.1768, 0.3119, 0.611], ["Sr", 0.6818, 0.2798, 0.7096], ["Sr", 0.5924, 0.4212, 0.8779], ["O", 0.9802, 0.098, 0.897], ["O", 0.882, 0.2626, 0.8608], ["Sr", 0.2911, 0.026, 0.6738], ["Ti", 0.4773, 0.1739, 0.943], ["O", 0.6799, 0.0398, 0.7244], ["O", 0.3235, 0.6014, 0.7508], ["O", 0.7479, 0.0724, 0.6578], ["O", 0.638, 0.3215, 0.9623], ["Ti", 0.231, 0.9392, 0.7959], ["O", 0.2738, 0.8416, 0.7722], ["O", 0.3893, 0.5119, 0.7014], ["O", 0.3519, 0.276, 0.6669], ["O", 0.4054, 0.485, 0.8623], ["O", 0.5007, 0.0164, 0.9641], ["Ti", 0.4685, 0.0314, 0.8354], ["Ti", 0.4328, 0.519, 0.8258], ["Ti", 0.9793, 0.5273, 0.6711], ["O", 0.1283, 0.6979, 0.6612], ["O", 0.992, 0.0266, 0.606], ["O", 0.7917, 0.6134, 0.965], ["Ti", 0.3557, 0.8603, 0.9432], ["Sr", 0.6449, 0.4641, 0.6416], ["O", 0.5216, 0.0536, 0.6796], ["Ti", 0.6361, 0.4875, 0.9444], ["O", 0.9969, 0.5008, 0.9613]]}, "structure_after_r2scan": {"lattice_angstrom": [[9.567, 5.524, 0.0], [-9.567, 5.524, 0.0], [0.0, 0.0, 48.946]], "sites_fractional": [["Ga", 0.0021, 0.5022, 0.5667], ["Ga", 0.1645, 0.832, 0.5741], ["Ga", 0.0038, 0.0025, 0.5721], ["Ga", 0.1716, 0.3337, 0.5742], ["Ga", 0.3376, 0.671, 0.5731], ["Ga", 0.3322, 0.1662, 0.5749], ["Ga", 0.498, 0.5032, 0.5779], ["Ga", 0.6685, 0.8331, 0.5712], ["Ga", 0.5026, 0.0025, 0.573], ["Ga", 0.6637, 0.3296, 0.5735], ["Ga", 0.8353, 0.6711, 0.5757], ["Ga", 0.8367, 0.169, 0.572], ["N", 0.1702, 0.668, 0.5595], ["N", 0.3338, 0.9991, 0.5614], ["N", 0.1698, 0.1696, 0.5593], ["N", 0.3338, 0.5026, 0.561], ["N", 0.502, 0.8367, 0.5594], ["N", 0.4992, 0.335, 0.5617], ["N", 0.667, 0.6645, 0.5609], ["N", 0.8355, 0.0024, 0.5597], ["N", 0.6685, 0.1669, 0.5594], ["N", 0.8325, 0.5003, 0.5612], ["N", 1.0, 0.8335, 0.56], ["N", 0.0052, 0.3355, 0.5601], ["Ga", 0.1692, 0.6688, 0.5195], ["Ga", 0.3334, 0.0004, 0.5209], ["Ga", 0.1676, 0.1672, 0.5202], ["Ga", 0.3341, 0.5002, 0.5211], ["Ga", 0.5003, 0.8341, 0.5199], ["Ga", 0.4988, 0.334, 0.5215], ["Ga", 0.6661, 0.6649, 0.521], ["Ga", 0.8337, 0.0, 0.52], ["Ga", 0.6664, 0.1665, 0.52], ["Ga", 0.8311, 0.5004, 0.5201], ["Ga", 0.9995, 0.833, 0.5205], ["Ga", 0.0015, 0.3323, 0.5196], ["N", 0.0, 0.5, 0.5071], ["N", 0.1667, 0.8333, 0.5071], ["N", 0.0, 0.0, 0.5071], ["N", 0.1667, 0.3333, 0.5071], ["N", 0.3333, 0.6667, 0.5071], ["N", 0.3333, 0.1667, 0.5071], ["N", 0.5, 0.5, 0.5071], ["N", 0.6667, 0.8333, 0.5071], ["N", 0.5, 0.0, 0.5071], ["N", 0.6667, 0.3333, 0.5071], ["N", 0.8333, 0.6667, 0.5071], ["N", 0.8333, 0.1667, 0.5071], ["Ga", 0.0, 0.5, 0.4671], ["Ga", 0.1667, 0.8333, 0.4671], ["Ga", 0.0, 0.0, 0.4671], ["Ga", 0.1667, 0.3333, 0.4671], ["Ga", 0.3333, 0.6667, 0.4671], ["Ga", 0.3333, 0.1667, 0.4671], ["Ga", 0.5, 0.5, 0.4671], ["Ga", 0.6667, 0.8333, 0.4671], ["Ga", 0.5, 0.0, 0.4671], ["Ga", 0.6667, 0.3333, 0.4671], ["Ga", 0.8333, 0.6667, 0.4671], ["Ga", 0.8333, 0.1667, 0.4671], ["N", 0.1667, 0.6667, 0.454], ["N", 0.3333, 1.0, 0.454], ["N", 0.1667, 0.1667, 0.454], ["N", 0.3333, 0.5, 0.454], ["N", 0.5, 0.8333, 0.454], ["N", 0.5, 0.3333, 0.454], ["N", 0.6667, 0.6667, 0.454], ["N", 0.8333, 1.0, 0.454], ["N", 0.6667, 0.1667, 0.454], ["N", 0.8333, 0.5, 0.454], ["N", 0.0, 0.8333, 0.454], ["N", 1.0, 0.3333, 0.454], ["Ga", 0.1667, 0.6667, 0.414], ["Ga", 0.3333, 1.0, 0.414], ["Ga", 0.1667, 0.1667, 0.414], ["Ga", 0.3333, 0.5, 0.414], ["Ga", 0.5, 0.8333, 0.414], ["Ga", 0.5, 0.3333, 0.414], ["Ga", 0.6667, 0.6667, 0.414], ["Ga", 0.8333, 1.0, 0.414], ["Ga", 0.6667, 0.1667, 0.414], ["Ga", 0.8333, 0.5, 0.414], ["Ga", 0.0, 0.8333, 0.414], ["Ga", 1.0, 0.3333, 0.414], ["N", 0.0, 0.5, 0.401], ["N", 0.1667, 0.8333, 0.401], ["N", 0.0, 0.0, 0.401], ["N", 0.1667, 0.3333, 0.401], ["N", 0.3333, 0.6667, 0.401], ["N", 0.3333, 0.1667, 0.401], ["N", 0.5, 0.5, 0.401], ["N", 0.6667, 0.8333, 0.401], ["N", 0.5, 0.0, 0.401], ["N", 0.6667, 0.3333, 0.401], ["N", 0.8333, 0.6667, 0.401], ["N", 0.8333, 0.1667, 0.401], ["Ga", 0.0, 0.5, 0.361], ["Ga", 0.1667, 0.8333, 0.361], ["Ga", 0.0, 0.0, 0.361], ["Ga", 0.1667, 0.3333, 0.361], ["Ga", 0.3333, 0.6667, 0.361], ["Ga", 0.3333, 0.1667, 0.361], ["Ga", 0.5, 0.5, 0.361], ["Ga", 0.6667, 0.8333, 0.361], ["Ga", 0.5, 0.0, 0.361], ["Ga", 0.6667, 0.3333, 0.361], ["Ga", 0.8333, 0.6667, 0.361], ["Ga", 0.8333, 0.1667, 0.361], ["N", 0.1667, 0.6667, 0.3479], ["N", 0.3333, 1.0, 0.3479], ["N", 0.1667, 0.1667, 0.3479], ["N", 0.3333, 0.5, 0.3479], ["N", 0.5, 0.8333, 0.3479], ["N", 0.5, 0.3333, 0.3479], ["N", 0.6667, 0.6667, 0.3479], ["N", 0.8333, 1.0, 0.3479], ["N", 0.6667, 0.1667, 0.3479], ["N", 0.8333, 0.5, 0.3479], ["N", 0.0, 0.8333, 0.3479], ["N", 1.0, 0.3333, 0.3479], ["H", 0.3333, 1.0, 0.3271], ["H", 0.1667, 0.1667, 0.3271], ["H", 0.3333, 0.5, 0.3271], ["H", 0.5, 0.8333, 0.3271], ["H", 0.6667, 0.6667, 0.3271], ["H", 0.6667, 0.1667, 0.3271], ["H", 0.8333, 0.5, 0.3271], ["H", 0.0, 0.8333, 0.3271], ["H", 1.0, 0.3333, 0.3271], ["Ga", 0.9979, 0.4986, 0.9992], ["Ga", 0.167, 0.8321, 0.9973], ["Ga", 0.9949, 0.9897, 0.997], ["Ga", 0.1608, 0.3343, 0.9978], ["Ga", 0.334, 0.6713, 0.0008], ["Ga", 0.3298, 0.1635, 0.0008], ["Ga", 0.4956, 0.4987, 0.9997], ["Ga", 0.666, 0.8333, 0.0068], ["Ga", 0.5007, 0.002, 0.0013], ["Ga", 0.6652, 0.3313, 0.0002], ["Ga", 0.8297, 0.6598, 0.0004], ["Ga", 0.8351, 0.1689, 0.9978], ["N", 0.1643, 0.6662, 0.0125], ["N", 0.3298, 0.9967, 0.0135], ["N", 0.1608, 0.1645, 0.0113], ["N", 0.3303, 0.5004, 0.0123], ["N", 0.5014, 0.8361, 0.0147], ["N", 0.4973, 0.333, 0.0132], ["N", 0.6639, 0.6649, 0.0135], ["N", 0.8344, 0.0011, 0.0122], ["N", 0.6695, 0.1672, 0.013], ["N", 0.8315, 0.4953, 0.0136], ["N", 0.9988, 0.8271, 0.0122], ["N", 0.9981, 0.3332, 0.0131], ["Ga", 0.1654, 0.6668, 0.0524], ["Ga", 0.3319, 0.9989, 0.0529], ["Ga", 0.1655, 0.1668, 0.0518], ["Ga", 0.3322, 0.4993, 0.0524], ["Ga", 0.4988, 0.8338, 0.0543], ["Ga", 0.4997, 0.333, 0.0529], ["Ga", 0.6664, 0.6647, 0.0537], ["Ga", 0.8361, 0.0029, 0.0529], ["Ga", 0.668, 0.1673, 0.0527], ["Ga", 0.8336, 0.4989, 0.053], ["Ga", 0.0009, 0.8329, 0.0521], ["Ga", 0.0001, 0.3338, 0.0525], ["N", 0.0, 0.5, 0.0661], ["N", 0.1667, 0.8333, 0.0661], ["N", 0.0, 0.0, 0.0661], ["N", 0.1667, 0.3333, 0.0661], ["N", 0.3333, 0.6667, 0.0661], ["N", 0.3333, 0.1667, 0.0661], ["N", 0.5, 0.5, 0.0661], ["N", 0.6667, 0.8333, 0.0661], ["N", 0.5, 0.0, 0.0661], ["N", 0.6667, 0.3333, 0.0661], ["N", 0.8333, 0.6667, 0.0661], ["N", 0.8333, 0.1667, 0.0661], ["Ga", 0.0, 0.5, 0.1061], ["Ga", 0.1667, 0.8333, 0.1061], ["Ga", 0.0, 0.0, 0.1061], ["Ga", 0.1667, 0.3333, 0.1061], ["Ga", 0.3333, 0.6667, 0.1061], ["Ga", 0.3333, 0.1667, 0.1061], ["Ga", 0.5, 0.5, 0.1061], ["Ga", 0.6667, 0.8333, 0.1061], ["Ga", 0.5, 0.0, 0.1061], ["Ga", 0.6667, 0.3333, 0.1061], ["Ga", 0.8333, 0.6667, 0.1061], ["Ga", 0.8333, 0.1667, 0.1061], ["N", 0.1667, 0.6667, 0.1192], ["N", 0.3333, 1.0, 0.1192], ["N", 0.1667, 0.1667, 0.1192], ["N", 0.3333, 0.5, 0.1192], ["N", 0.5, 0.8333, 0.1192], ["N", 0.5, 0.3333, 0.1192], ["N", 0.6667, 0.6667, 0.1192], ["N", 0.8333, 1.0, 0.1192], ["N", 0.6667, 0.1667, 0.1192], ["N", 0.8333, 0.5, 0.1192], ["N", 0.0, 0.8333, 0.1192], ["N", 1.0, 0.3333, 0.1192], ["Ga", 0.1667, 0.6667, 0.1592], ["Ga", 0.3333, 1.0, 0.1592], ["Ga", 0.1667, 0.1667, 0.1592], ["Ga", 0.3333, 0.5, 0.1592], ["Ga", 0.5, 0.8333, 0.1592], ["Ga", 0.5, 0.3333, 0.1592], ["Ga", 0.6667, 0.6667, 0.1592], ["Ga", 0.8333, 1.0, 0.1592], ["Ga", 0.6667, 0.1667, 0.1592], ["Ga", 0.8333, 0.5, 0.1592], ["Ga", 0.0, 0.8333, 0.1592], ["Ga", 1.0, 0.3333, 0.1592], ["N", 0.0, 0.5, 0.1723], ["N", 0.1667, 0.8333, 0.1723], ["N", 0.0, 0.0, 0.1723], ["N", 0.1667, 0.3333, 0.1723], ["N", 0.3333, 0.6667, 0.1723], ["N", 0.3333, 0.1667, 0.1723], ["N", 0.5, 0.5, 0.1723], ["N", 0.6667, 0.8333, 0.1723], ["N", 0.5, 0.0, 0.1723], ["N", 0.6667, 0.3333, 0.1723], ["N", 0.8333, 0.6667, 0.1723], ["N", 0.8333, 0.1667, 0.1723], ["Ga", 0.0, 0.5, 0.2122], ["Ga", 0.1667, 0.8333, 0.2122], ["Ga", 0.0, 0.0, 0.2122], ["Ga", 0.1667, 0.3333, 0.2122], ["Ga", 0.3333, 0.6667, 0.2122], ["Ga", 0.3333, 0.1667, 0.2122], ["Ga", 0.5, 0.5, 0.2122], ["Ga", 0.6667, 0.8333, 0.2122], ["Ga", 0.5, 0.0, 0.2122], ["Ga", 0.6667, 0.3333, 0.2122], ["Ga", 0.8333, 0.6667, 0.2122], ["Ga", 0.8333, 0.1667, 0.2122], ["N", 0.1667, 0.6667, 0.2253], ["N", 0.3333, 1.0, 0.2253], ["N", 0.1667, 0.1667, 0.2253], ["N", 0.3333, 0.5, 0.2253], ["N", 0.5, 0.8333, 0.2253], ["N", 0.5, 0.3333, 0.2253], ["N", 0.6667, 0.6667, 0.2253], ["N", 0.8333, 1.0, 0.2253], ["N", 0.6667, 0.1667, 0.2253], ["N", 0.8333, 0.5, 0.2253], ["N", 0.0, 0.8333, 0.2253], ["N", 1.0, 0.3333, 0.2253], ["H", 0.3333, 1.0, 0.2462], ["H", 0.1667, 0.1667, 0.2462], ["H", 0.3333, 0.5, 0.2462], ["H", 0.5, 0.8333, 0.2462], ["H", 0.6667, 0.6667, 0.2462], ["H", 0.6667, 0.1667, 0.2462], ["H", 0.8333, 0.5, 0.2462], ["H", 0.0, 0.8333, 0.2462], ["H", 1.0, 0.3333, 0.2462], ["O", 0.6525, 0.2955, 0.6105], ["O", 0.0098, 0.1166, 0.6567], ["O", 0.9558, 0.8105, 0.8784], ["O", 0.4953, 0.7644, 0.6605], ["O", 0.5508, 0.3854, 0.6928], ["O", 0.993, 0.439, 0.7633], ["O", 0.5758, 0.6066, 0.7432], ["O", 0.0853, 0.4044, 0.9075], ["O", 0.2506, 0.8534, 0.8318], ["Ti", 0.9299, 0.9536, 0.8695], ["Sr", 0.3249, 0.5393, 0.9341], ["O", 0.7342, 0.8518, 0.6948], ["Ti", 0.8295, 0.4387, 0.7669], ["O", 0.4975, 0.9017, 0.8586], ["O", 0.3678, 0.7207, 0.965], ["Sr", 0.9434, 0.763, 0.9303], ["O", 0.9336, 0.48, 0.7071], ["Sr", 0.6576, 0.0682, 0.8936], ["Ti", 0.5213, 0.8434, 0.6264], ["O", 0.8369, 0.5713, 0.6624], ["O", 0.6588, 0.8365, 0.6087], ["O", 0.5448, 0.4609, 0.8139], ["Sr", 0.9835, 0.0218, 0.7949], ["Ti", 0.3561, 0.2943, 0.6972], ["Sr", 0.097, 0.6904, 0.7358], ["O", 0.498, 0.5082, 0.9619], ["O", 0.1171, 0.8956, 0.7157], ["O", 0.6077, 0.0188, 0.8151], ["O", 0.3612, 0.1474, 0.7184], ["Ti", 0.9311, 0.3943, 0.8809], ["O", 0.0357, 0.057, 0.8413], ["Sr", 0.5193, 0.9781, 0.769], ["O", 0.2493, 0.3873, 0.8145], ["Ti", 0.0006, 0.714, 0.6362], ["Ti", 0.817, 0.991, 0.7199], ["O", 0.042, 0.3744, 0.6678], ["O", 0.1802, 0.2154, 0.7194], ["O", 0.08, 0.5116, 0.8538], ["Sr", 0.2863, 0.5177, 0.6462], ["O", 0.3256, 0.1457, 0.9631], ["O", 0.4162, 0.7502, 0.7159], ["O", 0.8395, 0.6706, 0.613], ["Sr", 0.8302, 0.877, 0.6436], ["O", 0.4301, 0.0283, 0.9184], ["O", 0.9789, 0.9536, 0.9609], ["Ti", 0.6261, 0.8683, 0.8311], ["O", 0.3303, 0.747, 0.9139], ["O", 0.8246, 0.315, 0.9141], ["O", 0.4599, 0.6852, 0.8247], ["Sr", 0.1351, 0.1487, 0.9371], ["O", 0.882, 0.1618, 0.7027], ["Sr", 0.7332, 0.6576, 0.7857], ["O", 0.7771, 0.2899, 0.6599], ["O", 0.9448, 0.9936, 0.7432], ["Ti", 0.1634, 0.0537, 0.7339], ["O", 0.2028, 0.0564, 0.7705], ["Ti", 0.962, 0.3448, 0.9406], ["Ti", 0.699, 0.1733, 0.6283], ["Sr", 0.7464, 0.6191, 0.7075], ["O", 0.363, 0.7069, 0.6105], ["O", 0.8165, 0.454, 0.8659], ["O", 0.4037, 0.0661, 0.8013], ["O", 0.4801, 0.5062, 0.6142], ["Ti", 0.5484, 0.8767, 0.693], ["O", 0.1486, 0.3466, 0.9603], ["Sr", 0.3101, 0.6762, 0.8687], ["O", 0.4925, 0.3116, 0.9218], ["O", 0.7374, 0.8984, 0.8609], ["O", 0.6966, 0.5774, 0.9141], ["O", 0.0231, 0.8231, 0.8002], ["Sr", 0.1234, 0.2848, 0.8622], ["O", 0.5296, 0.1654, 0.8551], ["Sr", 0.1869, 0.5548, 0.7963], ["O", 0.8312, 0.4941, 0.8013], ["Ti", 0.9049, 0.1896, 0.6655], ["O", 0.8449, 0.5903, 0.7489], ["O", 0.0376, 0.8641, 0.6545], ["O", 0.6594, 0.2717, 0.7603], ["Ti", 0.158, 0.1605, 0.6283], ["O", 0.8465, 0.2035, 0.6092], ["Sr", 0.437, 0.2733, 0.7787], ["O", 0.1322, 0.7803, 0.6093], ["Sr", 0.9837, 0.6744, 0.843], ["O", 0.1825, 0.8275, 0.9589], ["Sr", 0.7446, 0.2834, 0.8279], ["O", 0.8593, 0.1845, 0.9606], ["O", 0.5307, 0.0092, 0.6119], ["Sr", 0.0854, 0.3681, 0.722], ["O", 0.7324, 0.8639, 0.8035], ["Ti", 0.4187, 0.5911, 0.7293], ["O", 0.3003, 0.1478, 0.6118], ["O", 0.1696, 0.3153, 0.6121], ["Sr", 0.6342, 0.2242, 0.7089], ["Sr", 0.5822, 0.4064, 0.8781], ["O", 0.9995, 0.0804, 0.896], ["O", 0.867, 0.233, 0.8628], ["Sr", 0.264, 0.9745, 0.6744], ["Ti", 0.4757, 0.1676, 0.9436], ["O", 0.6549, 0.9852, 0.7291], ["O", 0.2821, 0.5261, 0.7531], ["O", 0.7173, 0.036, 0.6518], ["O", 0.6367, 0.3181, 0.9628], ["Ti", 0.2128, 0.905, 0.7969], ["O", 0.2539, 0.7996, 0.7747], ["O", 0.3493, 0.4695, 0.6995], ["O", 0.2923, 0.2225, 0.6636], ["O", 0.3884, 0.4661, 0.8655], ["O", 0.4965, 0.0108, 0.9643], ["Ti", 0.4484, 0.0058, 0.8367], ["Ti", 0.4175, 0.4983, 0.8292], ["Ti", 0.9366, 0.4794, 0.6712], ["O", 0.0936, 0.6317, 0.6563], ["O", 0.012, 0.0199, 0.609], ["O", 0.7891, 0.6127, 0.9647], ["Ti", 0.3467, 0.8529, 0.9432], ["Sr", 0.6021, 0.4304, 0.6414], ["O", 0.4911, 0.9956, 0.6859], ["Ti", 0.6325, 0.4817, 0.9445], ["O", 0.9912, 0.49, 0.9614]]}, "definitions": "The barrier for holes is the channel's valence edge less the insulator's, and that for electrons is the insulator's conduction edge less the channel's. By our own rule, the glass's valence edge passes over one filled level for every 20 anions, which in oxides usually puts it 0.2 to 0.7 eV under the highest, and with nitrogen can put it further. Its conduction edge passes over up to as many empty levels that are spread over fewer than ten atoms.", "run_times": ["r²SCAN and HSE06 on the channel's crystal (4 atoms): 11 s on 16 vCPUs (Intel Xeon).", "melt, quench and vibrations of the glass with PET-MAD, 6 runs (105 atoms): 3,037 to 3,179 s each on 4 vCPUs (AMD EPYC).", "r²SCAN relaxation of the glass in the DFT code, 6 runs (105 atoms): 158 to 1,038 s each on 16 vCPUs (AMD EPYC, Intel Xeon).", "levels of the glass in the DFT code, once with HSE06 and twice with dielectric-dependent PBE0, 6 runs (105 atoms): 430 to 1,844 s each on 16 vCPUs (AMD EPYC, Intel Xeon).", "melt and quench of the insulator on the channel with PET-MAD, 10 runs (287 atoms): 1,172 to 1,411 s each on 16 vCPUs (AMD EPYC).", "r²SCAN relaxation of the stack in the DFT code, 10 runs (377 atoms): 558 to 1,565 s each on 16 vCPUs (Intel Xeon)."]}